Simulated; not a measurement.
{"formula": "V3Rh4Ge", "space_group": "P2_1", "property": "relaxed structure and formation energy", "method": {"name": "r²SCAN", "program": "dft", "known_error": "On magnetic metals in our tests, it missed measured formation enthalpies by 0.08 eV per atom and volumes by 2% on average. Its competing phases and elements may have used any of our builds. Put on one zero, their energies agreed within 0.13 meV per atom in nine of ten, but about one magnetic run in fifty ended in another state."}, "notes": ["A learned potential took the relaxation's first steps, and DFT finished it. No distortion of lower symmetry was looked for, except any that an order of spins or orbitals brings, so the crystal may be unstable against one.", "The hull is built from a list of measured and predicted phases of these elements, in the same method. Most of those were relaxed by a learned potential and then loosely by DFT, which in a few left the potential's cell as it was.", "In our tests the cohesive energies of 22 transition metals missed by 0.4 eV per atom on average, and a compound carries its elements' errors in proportion.", "The states at the Fermi level are averaged over about 0.1 eV.", "A label such as V1 counts that element's sites, in the structure's order.", "The formation energy is relative to bcc V, fcc Rh and diamond Ge.", "Our list of phases has no other structure of this formula, so none was compared.", "r²SCAN can give a metal moments that are too large, or that the real one lacks, and can choose the wrong order."], "values": {"formation_energy_eV_per_atom": -0.471, "energy_above_hull_meV_per_atom": 32, "cohesive_energy_eV_per_atom": 5.43, "band_gap_eV": 0.0, "states_at_fermi_level_per_eV_per_atom": 0.32, "unenhanced_sommerfeld_coefficient_mJ_per_K2_per_mol_of_atoms": 0.76, "density_g_per_cm3": 9.67, "volume_Å3_per_atom": 13.67, "magnetic_order": "antiferromagnetic", "kind_of_order_is_decided_in_this_method": true, "net_moment_μB_per_formula_unit": 0.0, "dimensions_of_bonding": 3, "is_polar": true, "nearest_neighbours_Å": {"V–V": 2.52, "V–Ge": 2.54, "Rh–Ge": 2.56}, "neighbours": {"V1": "6 V (3 at 2.52 to 2.84 and 3 at 3.30 to 3.45 Å) and 8 Rh at 2.58 to 2.69 Å", "V2": "1 Ge at 2.54 Å, 8 Rh at 2.63 to 2.70 Å and 2 V at 2.73 and 2.84 Å", "V3": "4 V (1 at 2.52 and 3 at 3.30 to 3.45 Å), 8 Rh at 2.56 to 2.69 Å and 2 Ge at 2.78 and 2.79 Å", "Rh1, Rh2, Rh3 and Rh4": "2 Ge at 2.56 to 2.74 Å, 6 V at 2.56 to 2.70 Å and 5 Rh at 2.73 to 2.99 Å", "Ge": "3 V (1 at 2.54, 1 at 2.78 and 1 at 2.79 Å) and 8 Rh at 2.56 to 2.74 Å"}, "lowest_mixture_of_other_formulas": [{"formula": "V5Rh6Ge", "space_group": "Immm", "share_of_atoms": 0.75, "formation_energy_eV_per_atom": -0.492, "structure_is_from": "Alexandria"}, {"formula": "Rh2VGe", "space_group": "I4/mmm", "share_of_atoms": 0.25, "formation_energy_eV_per_atom": -0.535, "structure_is_by_analogy": true}], "energy_above_that_mixture_meV_per_atom": 32}, "structure": {"cell": {"a": 4.475, "b": 8.783, "c": 5.566, "beta": 90.01}, "sites": [["V", "2a", 0.065, 0, 0.0047], ["V", "2a", 0.0687, 0.0037, 0.4952], ["V", "2a", 0.4272, 0.2202, 0.0006], ["Rh", "2a", 0.0847, 0.7466, 0.2461], ["Rh", "2a", 0.0853, 0.7487, 0.755], ["Rh", "2a", 0.4244, 0.4664, 0.7551], ["Rh", "2a", 0.4247, 0.4678, 0.246], ["Ge", "2a", 0.4368, 0.2242, 0.4993]], "relaxed_in": "r²SCAN", "before_relaxation": {"source": "a calculated one from the Alexandria database", "space_group": "Pmma", "cell": {"a": 8.756, "b": 5.473, "c": 4.616}, "sites": [["V", "2a", 0, 0, 0], ["V", "2e", 0.25, 0, 0.3666], ["V", "2f", 0.25, 0.5, 0.3739], ["Rh", "4h", 0, 0.2466, 0.5], ["Rh", "4k", 0.25, 0.2499, 0.8704], ["Ge", "2b", 0, 0.5, 0]]}}, "notes_on_the_results": {"notes": ["The crystal's structure is within 0.1 Å of space group Pmc2_1.", "The crystal's relaxation began in space group Pmma with 16 atoms in the primitive cell, and didn't keep that symmetry.", "Against the structure on which the magnetic orders were first compared, the lowest one's relaxation shifts atoms by up to 0.40 Å."]}, "run_times": {"relaxation_and_ground_state": ["The learned potential PET-OMat, first guess at the structure, which DFT may not use (16 atoms): 7 s on 4 vCPUs (Intel Xeon).", "r²SCAN single point, 2 runs (16 atoms): 18 s (144 k-points, light settings) and 28 s (48 k-points, spin-polarised) on 4 vCPUs (Intel Xeon).", "r²SCAN single point, 51 runs (spin-polarised): from 10 s (16 atoms, 144 k-points, light settings) to 3.7 min (32 atoms, 192 k-points) on 16 vCPUs, summing to 38 min.", "r²SCAN relaxation (16 atoms, 180 k-points, spin-polarised, 8 steps): 5.7 min on 16 vCPUs (Intel Xeon).", "r²SCAN single point, 2 runs (spin-polarised, light settings): 73 s (16 atoms, 144 k-points) and 1.8 min (32 atoms, 72 k-points) on 16 vCPUs.", "r²SCAN relaxation, 15 runs: from 22 s (16 atoms, 180 k-points, 6 steps) to 12 min (16 atoms, 180 k-points, spin-polarised, 24 steps) on 16 vCPUs, summing to 48 min.", "r²SCAN single point with band energies (32 atoms, 192 k-points, bands at 174 k-points, spin-polarised): 5.6 min on 16 vCPUs (Intel Xeon).", "Together these used 27 vCPU-hours."]}}